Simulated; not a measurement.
{"formula": "Ti2CuAu", "space_group": "P4/mmm", "property": "a calculation that gave no result", "of": {"calculation": "magnetocrystalline anisotropy", "settings": {"functional": "r2SCAN", "self-consistent": false}}, "method": {"name": "magnetocrystalline anisotropy, for the crystal as relaxed in r²SCAN", "program": "dft"}, "notes": ["The remaining notes are on the crystal's structure and ground state.", "r²SCAN can give a metal moments that are too large, or that the real one lacks, and can choose the wrong order."], "structure": {"cell": {"a": 3.952, "c": 3.972}, "sites": [["Ti", "2e", 0, 0.5, 0.5], ["Cu", "1a", 0, 0, 0], ["Au", "1c", 0.5, 0.5, 0]], "relaxed_in": "r²SCAN", "starting_structure": "a calculated one from the Alexandria database"}, "ground_state": {"method": "r²SCAN", "program": "dft", "energy_above_hull_meV_per_atom": 50, "magnetic_order": "antiferromagnetic"}, "notes_on_the_results": {"notes": ["The anisotropy is not settled, since the spins' response to spin–orbit coupling could not be solved.", "The remaining notes are on the crystal's structure and ground state.", "Another structure of this formula, one from OQMD in space group P4mm, lies 44 meV per atom below the crystal."]}, "run_times": {"this_calculation": ["r²SCAN single point with force-theorem magnetic anisotropy, stopped by an error (8 atoms, 432 k-points, spin-polarised): 23 s on 16 vCPUs (Intel Xeon)."]}}